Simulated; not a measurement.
{"material": "amorphous Ca₀.₆Hf₀.₄O₁.₄ on monolayer MoTe₂", "family": "amorphous insulators on monolayer channels", "design": {"channel": "MoTe2", "host": "Ca", "guest": "Hf", "share": 0.4, "nitrogen": 0}, "what": "one cell of amorphous Ca₀.₆Hf₀.₄O₁.₄", "formula": "Ca27Hf18O63", "method": "Quenched from the melt with the learned potential PET-MAD, which also gave the vibrations, and relaxed with its cell in r²SCAN (our DFT code). The gap with vibrations is from one snapshot, so its difference from the gap at rest is noisy. A gap is at Γ. It passes over one filled level for every 20 anions, and up to as many empty ones that are spread over fewer than ten atoms. The optical permittivity is from r²SCAN in VASP.", "check_against_measurements": {"summary": "This method failed its check, against 20 barriers for holes by photoemission on MoS₂ and WS₂ of one or more layers. A change of insulator was 1.31 eV off (root mean square), where 0.5 was allowed and predicting no change gives 1.28. The values were 1.0 eV off, and the worst, one each of TiO₂ and ZnO, 2.5 eV. Three changes of channel on silica were 0.95 eV off, against 0.57. Six conduction edges by internal photoemission were from 0.4 eV too low to 1.4 eV too high. These figures are from before hydrogen was tethered to the anions in the melt. The channel's gap, which the barrier for electrons subtracts, is unchecked, as are the density, the permittivity and the bonds.", "properties": {}}, "caveats": ["By our own rule, a cell is partly crystallised if its cations' strongest Bragg peak is over half a perfect crystal's. Glassy ones have 0.15 to 0.4 of it, and some lie between.", "The hybrid's gaps of these glasses can miss those of real films by about 2 eV either way. Silica's is 9.9 eV against a measured 8.9 (Afanas'ev and Stesmans, 2000)."], "quench_ps": 14.7, "partly_crystallised": false, "density_g_cm3": 5.313, "optical_permittivity_zz": 3.366, "gap_ev": {"r2scan": 4.111, "hse06": 5.096, "dielectric_dependent_pbe0": 6.256, "dielectric_dependent_pbe0_with_vibrations": 5.977}, "cations": {"Ca": {"anions_around": 5.519, "median_bond_angstrom": 2.363}, "Hf": {"anions_around": 5.5, "median_bond_angstrom": 2.062}}, "largest_force_left_ev_angstrom": 0.039, "structure_from_learned_potential": {"lattice_angstrom": [[11.812, 0.0, 0.0], [0.0, 11.812, 0.0], [0.0, 0.0, 11.812]], "sites_fractional": [["Ca", 0.7516, 0.704, 0.0027], ["O", 0.7591, 0.4969, 0.4494], ["O", 0.2949, 0.4144, 0.6691], ["Ca", 0.2303, 0.1538, 0.9586], ["Hf", 0.9787, 0.0425, 0.9488], ["O", 0.8166, 0.4125, 0.1976], ["O", 0.1469, 0.4331, 0.475], ["Hf", 0.3049, 0.7473, 0.2099], ["O", 0.0405, 0.8269, 0.6192], ["O", 0.7409, 0.9621, 0.3636], ["O", 0.8267, 0.7664, 0.8116], ["O", 0.2692, 0.2238, 0.496], ["O", 0.0237, 0.256, 0.2527], ["O", 0.6064, 0.0364, 0.8984], ["Hf", 0.185, 0.7804, 0.7004], ["Ca", 0.2341, 0.8727, 0.9629], ["Hf", 0.4243, 0.3104, 0.1351], ["O", 0.5956, 0.6394, 0.3493], ["Ca", 0.4818, 0.6033, 0.9985], ["Ca", 0.7444, 0.3145, 0.3631], ["O", 0.256, 0.8536, 0.3274], ["Ca", 0.8729, 0.7298, 0.6267], ["Ca", 0.7121, 0.1382, 0.0215], ["Hf", 0.6802, 0.3964, 0.0899], ["O", 0.4705, 0.1663, 0.2429], ["O", 0.4053, 0.5899, 0.8304], ["O", 0.5623, 0.9007, 0.6484], ["Ca", 0.2152, 0.3009, 0.3204], ["O", 0.5291, 0.9257, 0.3875], ["O", 0.7655, 0.7601, 0.1817], ["O", 0.2758, 0.8641, 0.5759], ["O", 0.9132, 0.8928, 0.0207], ["Ca", 0.7215, 0.9378, 0.7783], ["Ca", 0.9246, 0.9233, 0.4367], ["O", 0.922, 0.1309, 0.0901], ["Hf", 0.9248, 0.3068, 0.1172], ["O", 0.0271, 0.0644, 0.4987], ["O", 0.2014, 0.071, 0.6828], ["O", 0.3553, 0.4066, 0.2614], ["Hf", 0.4665, 0.5341, 0.2979], ["Ca", 0.006, 0.0227, 0.6813], ["O", 0.7956, 0.309, 0.9953], ["Ca", 0.4897, 0.1845, 0.8462], ["Ca", 0.6932, 0.4335, 0.8249], ["Ca", 0.8054, 0.9539, 0.1802], ["Hf", 0.6654, 0.8973, 0.5112], ["O", 0.7025, 0.5298, 0.661], ["Ca", 0.1094, 0.5659, 0.9794], ["O", 0.3777, 0.0259, 0.9388], ["O", 0.0696, 0.9276, 0.8541], ["Hf", 0.1251, 0.476, 0.6347], ["Ca", 0.5894, 0.7994, 0.2398], ["Ca", 0.3322, 0.0432, 0.1974], ["O", 0.3875, 0.4275, 0.0062], ["Ca", 0.4661, 0.2597, 0.5004], ["O", 0.4232, 0.1654, 0.6634], ["O", 0.7171, 0.7361, 0.5058], ["O", 0.8625, 0.3753, 0.7582], ["O", 0.3186, 0.8294, 0.799], ["O", 0.5242, 0.3659, 0.7963], ["O", 0.6074, 0.9736, 0.1349], ["O", 0.3063, 0.2641, 0.8354], ["O", 0.5691, 0.2727, 0.0338], ["O", 0.9486, 0.6661, 0.0116], ["O", 0.8632, 0.3034, 0.51], ["O", 0.1141, 0.7093, 0.8459], ["O", 0.9674, 0.5496, 0.607], ["O", 0.3293, 0.6376, 0.3594], ["O", 0.2004, 0.6351, 0.614], ["O", 0.5047, 0.4604, 0.4582], ["Ca", 0.484, 0.7392, 0.7532], ["O", 0.0212, 0.3857, 0.0086], ["Hf", 0.5124, 0.9347, 0.997], ["Hf", 0.9694, 0.7846, 0.8946], ["Hf", 0.6088, 0.0848, 0.3037], ["O", 0.1344, 0.0236, 0.0711], ["O", 0.4519, 0.6577, 0.1745], ["Hf", 0.8407, 0.4419, 0.5949], ["Hf", 0.0086, 0.3365, 0.8341], ["O", 0.9772, 0.9544, 0.2576], ["O", 0.6641, 0.5304, 0.9926], ["O", 0.9691, 0.7301, 0.3624], ["O", 0.3813, 0.8677, 0.1111], ["O", 0.056, 0.1808, 0.8804], ["O", 0.7261, 0.1712, 0.2176], ["O", 0.0825, 0.3025, 0.6716], ["Ca", 0.2074, 0.023, 0.4787], ["Ca", 0.9953, 0.7764, 0.1751], ["O", 0.1111, 0.4672, 0.8153], ["O", 0.2855, 0.2218, 0.1214], ["Hf", 0.376, 0.4256, 0.8293], ["O", 0.1948, 0.1015, 0.3063], ["Ca", 0.4037, 0.8011, 0.4617], ["O", 0.6195, 0.1821, 0.435], ["Ca", 0.0346, 0.2491, 0.4829], ["Ca", 0.8056, 0.6387, 0.3268], ["Hf", 0.0611, 0.0865, 0.2115], ["Ca", 0.3786, 0.9814, 0.7004], ["O", 0.5664, 0.4213, 0.2118], ["O", 0.8053, 0.9289, 0.6008], ["O", 0.5682, 0.7858, 0.9386], ["O", 0.482, 0.6646, 0.5775], ["Ca", 0.1336, 0.7131, 0.4424], ["Hf", 0.2596, 0.2254, 0.6679], ["O", 0.1779, 0.7153, 0.1089], ["Hf", 0.6195, 0.5856, 0.5165], ["Ca", 0.3463, 0.5359, 0.5344], ["O", 0.8558, 0.0544, 0.8423]]}, "structure_after_r2scan": {"lattice_angstrom": [[11.99, -0.008, -0.224], [-0.008, 11.761, 0.192], [-0.224, 0.192, 11.76]], "sites_fractional": [["Ca", 0.7555, 0.6989, 0.9964], ["O", 0.7568, 0.5004, 0.4532], ["O", 0.2914, 0.4214, 0.674], ["Ca", 0.2299, 0.1419, 0.9507], ["Hf", 0.9735, 0.0434, 0.9615], ["O", 0.8183, 0.4144, 0.2028], ["O", 0.1366, 0.4454, 0.4774], ["Hf", 0.3121, 0.7423, 0.204], ["O", 0.0316, 0.8465, 0.6299], ["O", 0.7425, 0.9698, 0.3609], ["O", 0.8262, 0.7747, 0.8117], ["O", 0.2624, 0.2329, 0.4927], ["O", 0.025, 0.2534, 0.2573], ["O", 0.6023, 0.0379, 0.8928], ["Hf", 0.1819, 0.7842, 0.6845], ["Ca", 0.2374, 0.8627, 0.9515], ["Hf", 0.4227, 0.3042, 0.1357], ["O", 0.5959, 0.6335, 0.3474], ["Ca", 0.4899, 0.604, 0.9992], ["Ca", 0.7376, 0.3192, 0.374], ["O", 0.2805, 0.8613, 0.3074], ["Ca", 0.868, 0.7383, 0.6317], ["Ca", 0.7148, 0.1325, 0.0164], ["Hf", 0.6745, 0.3801, 0.0996], ["O", 0.4653, 0.1621, 0.253], ["O", 0.4118, 0.5914, 0.8269], ["O", 0.5579, 0.908, 0.6447], ["Ca", 0.2154, 0.2902, 0.3085], ["O", 0.5315, 0.9253, 0.3794], ["O", 0.7553, 0.7514, 0.1749], ["O", 0.2755, 0.8789, 0.574], ["O", 0.9149, 0.8877, 0.0247], ["Ca", 0.7197, 0.9479, 0.7772], ["Ca", 0.9191, 0.9489, 0.4554], ["O", 0.9168, 0.1282, 0.1016], ["Hf", 0.9197, 0.3071, 0.1228], ["O", 0.0259, 0.0846, 0.5057], ["O", 0.2064, 0.0812, 0.6911], ["O", 0.358, 0.396, 0.2636], ["Hf", 0.4668, 0.5257, 0.301], ["Ca", 0.0195, 0.0479, 0.6953], ["O", 0.7903, 0.3083, 0.9999], ["Ca", 0.4892, 0.1871, 0.8467], ["Ca", 0.6981, 0.4308, 0.8327], ["Ca", 0.8076, 0.9323, 0.1854], ["Hf", 0.6588, 0.9052, 0.5105], ["O", 0.7088, 0.534, 0.6651], ["Ca", 0.1109, 0.568, 0.9801], ["O", 0.3779, 0.0194, 0.9243], ["O", 0.0656, 0.9386, 0.8658], ["Hf", 0.1257, 0.4814, 0.6436], ["Ca", 0.588, 0.794, 0.2393], ["Ca", 0.3308, 0.0301, 0.2058], ["O", 0.3885, 0.4319, 0.0101], ["Ca", 0.4627, 0.2514, 0.4808], ["O", 0.4224, 0.1742, 0.6581], ["O", 0.7102, 0.7448, 0.5135], ["O", 0.867, 0.3792, 0.766], ["O", 0.315, 0.8239, 0.7908], ["O", 0.5255, 0.3705, 0.8032], ["O", 0.614, 0.9792, 0.1314], ["O", 0.3108, 0.2642, 0.8379], ["O", 0.5605, 0.2649, 0.0358], ["O", 0.9531, 0.6651, 0.0055], ["O", 0.8638, 0.3105, 0.5184], ["O", 0.1136, 0.718, 0.8391], ["O", 0.9688, 0.5569, 0.6108], ["O", 0.3262, 0.6289, 0.3538], ["O", 0.1986, 0.6395, 0.6025], ["O", 0.5045, 0.4587, 0.4653], ["Ca", 0.4844, 0.7432, 0.7485], ["O", 0.0169, 0.3824, 0.0123], ["Hf", 0.5143, 0.9342, 0.9937], ["Hf", 0.9719, 0.7901, 0.8911], ["Hf", 0.6143, 0.0886, 0.2969], ["O", 0.1274, 0.0248, 0.081], ["O", 0.4526, 0.6506, 0.1733], ["Hf", 0.8427, 0.4486, 0.601], ["Hf", 0.0122, 0.3377, 0.8394], ["O", 0.9802, 0.943, 0.2738], ["O", 0.664, 0.5219, 0.0003], ["O", 0.9778, 0.6659, 0.3165], ["O", 0.39, 0.8629, 0.1023], ["O", 0.0518, 0.177, 0.879], ["O", 0.7145, 0.1991, 0.2126], ["O", 0.0839, 0.3084, 0.6749], ["Ca", 0.2005, 0.0362, 0.4879], ["Ca", 0.0091, 0.7716, 0.169], ["O", 0.115, 0.4694, 0.8208], ["O", 0.2887, 0.2149, 0.113], ["Hf", 0.3803, 0.4279, 0.8357], ["O", 0.1962, 0.0972, 0.3078], ["Ca", 0.3956, 0.8111, 0.4592], ["O", 0.623, 0.1752, 0.4357], ["Ca", 0.0328, 0.2695, 0.4791], ["Ca", 0.8075, 0.6015, 0.2937], ["Hf", 0.0573, 0.0794, 0.2201], ["Ca", 0.3789, 0.9863, 0.7071], ["O", 0.5677, 0.4159, 0.22], ["O", 0.7975, 0.94, 0.6023], ["O", 0.5702, 0.7875, 0.9364], ["O", 0.4854, 0.6699, 0.5731], ["Ca", 0.1262, 0.6235, 0.41], ["Hf", 0.2657, 0.2359, 0.6662], ["O", 0.1836, 0.716, 0.1005], ["Hf", 0.6226, 0.5917, 0.5164], ["Ca", 0.3552, 0.5403, 0.5431], ["O", 0.8416, 0.0642, 0.8638]]}, "run_times": ["r²SCAN and HSE06 on the channel in our DFT code, 2 runs (3 to 12 atoms): 17 to 235 s each on 16 vCPUs (AMD EPYC, Intel Xeon).", "melt, quench and vibrations of the glass with PET-MAD, 6 runs (108 atoms): 1,564 to 2,542 s each on 4 vCPUs (AMD EPYC).", "r²SCAN relaxation of the glass in our DFT code, 6 runs (108 atoms): 190 to 633 s each on 16 vCPUs (AMD EPYC, Intel Xeon).", "levels of the glass in our DFT code, once with HSE06 and twice with dielectric-dependent PBE0, 6 runs (108 atoms): 453 to 905 s each on 16 vCPUs (AMD EPYC, Intel Xeon).", "melt and quench of the film with PET-MAD, 16 runs (156 atoms): 2,237 to 2,769 s each on 4 vCPUs (AMD EPYC).", "relaxation of the sheet on the film with PET-MAD and D3, 16 runs (192 atoms): 594 to 1,136 s each on 4 vCPUs (AMD EPYC).", "r²SCAN+rVV10 relaxation of the stack in our DFT code, 16 runs (192 atoms): 153 to 518 s each on 16 vCPUs (AMD EPYC, Intel Xeon)."]}